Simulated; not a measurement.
{"series": "dissociative adsorption, as the site changes (reaction: CCl₄(g) → CCl₃* + Cl*; crystal: InAs; face: (001)-β2(2×4); cover of the other sites: none)", "what_changes": "the site", "about": "These values are gathered from the members' own records, and the series may have further members that aren't given here. A pair of members is compared in the methods that have both. The methods disagree on it if two put it in opposite orders, each by more than any stated margin, and it's otherwise too close to tell if one is within that margin. Signs are counted likewise. A percentage is null where the mean size is within the margin. Agreement between methods doesn't show that they're right.", "quantities": [{"quantity": "the adsorption energy, in eV", "methods_and_checks": ["Plane-wave PAW DFT on slabs in the DFT code, with no zero-point terms. A learned potential proposed the structures, r²SCAN+rVV10 converged them, and any other method is a single point on those. This sort of step missed our check against measurements. Against 3 measured activation energies of hydrides' and HCl's sticking on Si(001) and Ge(001), with zero-point terms added and the lowest of our mechanisms for each, r²SCAN+rVV10 was off by 0.33 eV on average (98% of their mean size), and too low in each. On the same structures the error was 0.26 eV (77%) in HSE06-D3(BJ), 0.21 eV (62%) in rev-vdW-DF2, 0.19 eV (57%) in RPBE. An apparent activation energy of sticking is only a rough measure of the saddle's energy from the gas. RPBE has no dispersion term, so can put a state that dispersion binds, as it does a large adsorbed molecule, far too high. The methods' agreement is therefore also counted without it."], "members": [{"member": "at a threefold atom at the trench's edge and the dimer atom that it bears (bare In and bare As)", "note": "Its own record lists a doubt.", "r²SCAN+rVV10": -0.52, "HSE06-D3(BJ)": -0.64, "rev-vdW-DF2": -0.44, "RPBE": 0.26}, {"member": "at the two atoms of one dimer (bare As and bare As)", "r²SCAN+rVV10": -0.5, "HSE06-D3(BJ)": -0.61, "rev-vdW-DF2": -0.41, "RPBE": 0.22}], "agreement": {"margin": 0.03, "all methods but RPBE": {"on_each_member's_sign": {"agree": 2, "disagree": 0}, "on_each_pair's_order": {"agree": 0, "disagree": 0, "too_close_to_tell": 1}}, "all methods": {"on_each_member's_sign": {"agree": 0, "disagree": 2}, "on_each_pair's_order": {"agree": 0, "disagree": 0, "too_close_to_tell": 1}}, "HSE06-D3(BJ) against r²SCAN+rVV10": {"on_each_member's_sign": {"agree": 2, "disagree": 0}, "on_each_pair's_order": {"agree": 0, "disagree": 0, "too_close_to_tell": 1}, "mean_difference": -0.115, "mean_absolute_difference_as_percent_of_the_mean_size": 22.5, "mean_absolute_difference_in_changes_between_members_as_percent_of_their_mean_size": null}, "rev-vdW-DF2 against r²SCAN+rVV10": {"on_each_member's_sign": {"agree": 2, "disagree": 0}, "on_each_pair's_order": {"agree": 0, "disagree": 0, "too_close_to_tell": 1}, "mean_difference": 0.085, "mean_absolute_difference_as_percent_of_the_mean_size": 16.7, "mean_absolute_difference_in_changes_between_members_as_percent_of_their_mean_size": null}, "RPBE against r²SCAN+rVV10": {"on_each_member's_sign": {"agree": 0, "disagree": 2}, "on_each_pair's_order": {"agree": 0, "disagree": 0, "too_close_to_tell": 1}, "mean_difference": 0.75, "mean_absolute_difference_as_percent_of_the_mean_size": 147.1, "mean_absolute_difference_in_changes_between_members_as_percent_of_their_mean_size": null}}}, {"quantity": "the reaction energy, in eV", "methods_and_checks": ["Plane-wave PAW DFT on slabs in the DFT code, with no zero-point terms. A learned potential proposed the structures, r²SCAN+rVV10 converged them, and any other method is a single point on those. This sort of step missed our check against measurements. Against 3 measured activation energies of hydrides' and HCl's sticking on Si(001) and Ge(001), with zero-point terms added and the lowest of our mechanisms for each, r²SCAN+rVV10 was off by 0.33 eV on average (98% of their mean size), and too low in each. On the same structures the error was 0.26 eV (77%) in HSE06-D3(BJ), 0.21 eV (62%) in rev-vdW-DF2, 0.19 eV (57%) in RPBE. An apparent activation energy of sticking is only a rough measure of the saddle's energy from the gas. RPBE has no dispersion term, so can put a state that dispersion binds, as it does a large adsorbed molecule, far too high. The methods' agreement is therefore also counted without it."], "members": [{"member": "at a threefold atom at the trench's edge and the dimer atom that it bears (bare In and bare As)", "note": "Its own record lists a doubt.", "r²SCAN+rVV10": -2.18, "HSE06-D3(BJ)": -2.35, "rev-vdW-DF2": -1.89, "RPBE": -1.12}, {"member": "at the two atoms of one dimer (bare As and bare As)", "r²SCAN+rVV10": -1.19, "HSE06-D3(BJ)": -1.35, "rev-vdW-DF2": -1.07, "RPBE": -0.16}], "agreement": {"margin": 0.03, "all methods but RPBE": {"on_each_member's_sign": {"agree": 2, "disagree": 0}, "on_each_pair's_order": {"agree": 1, "disagree": 0}}, "all methods": {"on_each_member's_sign": {"agree": 2, "disagree": 0}, "on_each_pair's_order": {"agree": 1, "disagree": 0}}, "HSE06-D3(BJ) against r²SCAN+rVV10": {"on_each_member's_sign": {"agree": 2, "disagree": 0}, "on_each_pair's_order": {"agree": 1, "disagree": 0}, "mean_difference": -0.165, "mean_absolute_difference_as_percent_of_the_mean_size": 9.8, "mean_absolute_difference_in_changes_between_members_as_percent_of_their_mean_size": 1.0}, "rev-vdW-DF2 against r²SCAN+rVV10": {"on_each_member's_sign": {"agree": 2, "disagree": 0}, "on_each_pair's_order": {"agree": 1, "disagree": 0}, "mean_difference": 0.205, "mean_absolute_difference_as_percent_of_the_mean_size": 12.2, "mean_absolute_difference_in_changes_between_members_as_percent_of_their_mean_size": 17.2}, "RPBE against r²SCAN+rVV10": {"on_each_member's_sign": {"agree": 2, "disagree": 0}, "on_each_pair's_order": {"agree": 1, "disagree": 0}, "mean_difference": 1.04, "mean_absolute_difference_as_percent_of_the_mean_size": 62.0, "mean_absolute_difference_in_changes_between_members_as_percent_of_their_mean_size": 3.0}}}]}